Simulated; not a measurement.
{"formula": "Li2W(PO4)2", "space_group": "P2_1/c", "property": "magnetic ground state among collinear orders", "method": {"name": "r²SCAN+U (U = 3 eV on W)", "program": "dft", "known_error": "On oxides and halides with a U in our tests, it told rightly whether a magnet has a net moment or is an antiferromagnet in 158 of 184, missed measured ordered moments by 0.3 μB on average, and gave an order to 10 of 11 that really have none. Its competing phases and elements may have used any of our builds. Put on one zero, their energies agreed within 0.13 meV per atom in nine of ten, but about one magnetic run in fifty ended in another state."}, "notes": ["The moments are spins alone, and a site's is that within a sphere whose radius is about 0.4 of its atom's shortest bond. That holds only a third to three quarters of a 4d or 5d ion's spin.", "The values with spin–orbit coupling rest on a further run, with no atom moved and the spins started along c. All the others leave it out.", "The gap in r²SCAN+U may be too narrow, but a U on Mo or W can also open a gap in a crystal that is really a metal.", "The magnetic orders were compared without spin–orbit coupling, which is strong on W, and can change which is lowest."], "caution": "Some of these results are doubtful; see the notes after them.", "values": {"magnetic_order": "ferromagnetic", "kind_of_order_is_decided_in_this_method": true, "net_moment_μB_per_formula_unit": 2.0, "magnetisation_T": 0.15, "site_moments_μB": {"W": 0.99}, "with_spin_orbit": {"sizes_of_spin_moments_μB": {"W": 0.97}, "net_spin_moment_μB_per_formula_unit": 1.96}, "without_it_on_the_same_k_points": {"sizes_of_spin_moments_μB": {"W": 0.99}, "net_spin_moment_μB_per_formula_unit": 2.0}, "list_of_orders": [{"order": "parallel spins", "energy_meV_per_magnetic_atom": 0}, {"order": "spins opposed in half of the W–W pairs at 5.07 Å and none at 5.98 Å", "energy_meV_per_magnetic_atom": 1.0}, {"order": "spins opposed in none of the W–W pairs at 5.07 Å and half at 5.98 Å", "energy_meV_per_magnetic_atom": 1.1}, {"order": "spins opposed in all of the W–W pairs at 5.07 Å and all at 5.98 Å", "energy_meV_per_magnetic_atom": 1.8}]}, "structure": {"cell": {"a": 5.07, "b": 7.934, "c": 8.959, "beta": 122.21}, "sites": [["Li", "4e", 0.0157, 0.1277, 0.4121], ["W", "2a", 0, 0, 0], ["P", "4e", 0.3363, 0.195, 0.801], ["O", "4e", 0.1926, 0.0721, 0.6529], ["O", "4e", 0.2036, 0.123, 0.2368], ["O", "4e", 0.2714, 0.157, 0.9474], ["O", "4e", 0.3016, 0.6957, 0.6108]], "relaxed_in": "r²SCAN+U (U = 3 eV on W)", "starting_structure": "a calculated one from the Alexandria database"}, "ground_state": {"method": "r²SCAN+U", "program": "dft", "energy_above_hull_meV_per_atom": 5}, "notes_on_the_results": {"notes": ["By their coarse meshes of k-points, the list's energies can be several meV off.", "Learned potentials relaxed some other structures of this formula and put them higher, and DFT didn't calculate them, so one may still be lower.", "This is the lowest state found from eight collinear starts. The list's distances and energies, per W, are from rougher runs with fewer k-points, on the structure relaxed from parallel spins. With the full k-points, and relaxed only where that promised a gain, the best other state of short period (spins opposed in none of the pairs at 5.07 Å and half at 5.98 Å) lies 1.1 meV per W higher. An order that turns over less often, as with two layers up and two down, or unevenly, as with one spin in four, lies closer to parallel spins, at +1.0 meV per W with the full k-points, but isn't counted as the best other state. The list leaves out further states, from +2.0 up.", "The electrons with a U may settle in several states, and this is the lowest that a search found in this cell."]}}